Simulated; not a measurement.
{"formula": "Li2MnBr6", "space_group": "R-3", "property": "band gap", "method": {"name": "HSE06, without phonons or spin–orbit coupling", "program": "dft", "known_error": "In our tests on 44 magnetic insulators of 3d metals, HSE06 missed the measured gap, mostly an edge of absorption, by 0.7 eV on average, and was usually too wide."}, "notes": ["The least direct gap is taken within one spin.", "HSE06's band edges were sought on its k-mesh, at points where the ground state's bands lie at or near their edges, and where its own levels pointed to a narrower gap. So a place that symmetry doesn't fix is usually taken from those bands, and is only rough.", "HSE06 can hold up moments and open a false gap in a compound that is really a metal, as many with one d electron or a mixed valence are.", "Coordinates of k are in the reciprocal axes of the conventional cell.", "The remaining notes are on the crystal's structure and ground state.", "r²SCAN+U+rVV10 can choose the wrong magnetic order, or give one to a crystal that really has none."], "values": {"band_gap_eV": 1.11, "gap_type": "indirect", "valence_top_at": "Γ", "conduction_bottom_at": "near k = (0.38, −0.25, 0.99)", "least_direct_gap_eV": 1.44, "least_direct_gap_at": "near k = (0.34, −0.14, 0.49)", "sizes_of_the_largest_moments_within_atomic_spheres_μB": {"Mn": 3.58}}, "structure": {"cell": {"a": 6.501, "c": 18.096}, "sites": [["Li", "6c", 0, 0, 0.331], ["Mn", "3a", 0, 0, 0], ["Br", "18f", 0.0069, 0.3135, 0.0801]], "relaxed_in": "r²SCAN+U+rVV10 (U = 1.7 eV on Mn)", "starting_structure": "a calculated one, made by putting other elements into a structure from the Materials Project or the Crystallography Open Database and relaxing it with the learned potential PET-OMat"}, "ground_state": {"method": "r²SCAN+U+rVV10", "program": "dft", "energy_above_hull_meV_per_atom": 59, "band_gap_eV": 0.53, "magnetic_order": "ferromagnetic"}, "notes_on_the_results": {"notes": ["Both edges belong to the majority spin.", "The remaining notes are on the crystal's structure and ground state.", "An estimate puts this formula's other structure higher. It rests on a stored DFT result in the DFT code's r²SCAN+U, shifted by a fit to the scale of the DFT code's r²SCAN+U+rVV10. Only the shift depends on a structure that a learned potential relaxed."]}, "run_times": {"this_property": ["HSE06 single point with band energies (9 atoms, 50 k-points, bands at 4 k-points, spin-polarised): 16 s on 16 vCPUs (AMD EPYC)."]}}